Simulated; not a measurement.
{"formula": "Cu2(OH)3Cl", "space_group": "Pnma", "property": "magnetic ground state among collinear orders", "method": {"name": "r²SCAN+U (U = 3 eV on Cu)", "program": "dft", "known_error": "It can choose the wrong order, or give one to a crystal that really has none, and on three antiferromagnets of divalent Cu in our tests, r²SCAN with a U made the strongest coupling 1.3 to 1.9 times the measured one. Its competing phases and elements may have used any of our builds. Put on one zero, their energies agreed within 0.13 meV per atom in nine of ten, but about one magnetic run in fifty ended in another state."}, "notes": ["The moments are spins alone, and a site's is that within a sphere whose radius is about 0.4 of its atom's shortest bond.", "A label such as Cu1 counts that element's sites, in the structure's order.", "In our tests on ten oxides and oxychlorides of divalent Cu, the gap in r²SCAN with a U missed measured ones by 0.4 eV on average, and was from 1.0 too narrow to 0.4 too wide."], "caution": "Some of these results are doubtful; see the notes after them.", "structure": {"cell": {"a": 6.015, "b": 6.884, "c": 9.101}, "sites": [["Cu", "4a", 0, 0, 0], ["Cu", "4c", 0.1866, 0.25, 0.2557], ["O", "4c", 0.1491, 0.25, 0.9982], ["O", "8d", 0.0627, 0.5657, 0.7887], ["H", "4c", 0.2987, 0.25, 0.9578], ["H", "8d", 0.0768, 0.0473, 0.7244], ["Cl", "4c", 0.1465, 0.25, 0.5586]], "relaxed_in": "r²SCAN+U (U = 3 eV on Cu)", "starting_structure": "a measured one from the Crystallography Open Database"}, "values": {"magnetic_order": "ferrimagnetic", "kind_of_order_is_decided_in_this_method": false, "net_moment_μB_per_formula_unit": 0.5, "magnetisation_T": 0.062, "site_moments_μB": {"Cu1": [0.72, -0.72], "Cu2": [0.74, -0.74], "O2": [0.08, 0.03, -0.03]}, "list_of_orders": [{"order": "spins opposed in half of the Cu2–Cu2 pairs at 3.01 Å, half of the Cu1–Cu1 pairs at 5.47 Å and half of the Cu2–Cu2 pairs at 5.76 Å", "energy_meV_per_magnetic_atom": -13.0}, {"order": "spins opposed in all of the Cu2–Cu2 pairs at 3.01 Å, none of the Cu1–Cu1 pairs at 5.47 Å and all of the Cu2–Cu2 pairs at 5.76 Å", "energy_meV_per_magnetic_atom": -12.7}, {"order": "spins opposed in all of the Cu2–Cu2 pairs at 3.01 Å, all of the Cu1–Cu1 pairs at 5.47 Å and all of the Cu2–Cu2 pairs at 5.76 Å", "energy_meV_per_magnetic_atom": -12.7}, {"order": "the ground state's order (spins opposed in half of the Cu2–Cu2 pairs at 3.01 Å, none of the Cu1–Cu1 pairs at 5.47 Å and half of the Cu2–Cu2 pairs at 5.76 Å)", "energy_meV_per_magnetic_atom": -12.5}, {"order": "parallel spins", "energy_meV_per_magnetic_atom": 0}]}, "measured": ["The measured magnetic order is antiferromagnetic, on a mineral crystal, at low temperature (quoted by Zhao et al., arXiv:1904.03798, 2019).", "A real order can be non-collinear, or repeat over a longer distance than any of the few arrangements that are calculated."], "ground_state": {"method": "r²SCAN+U", "program": "dft", "energy_above_hull_meV_per_atom": 0}, "notes_on_the_results": {"notes": ["By their coarse meshes of k-points, the list's energies can be several meV off.", "The magnetic order is undecided, since the lowest states are too close to rank with confidence. One of them has opposed spins and no net moment, and the values are for another. Spins are opposed in half of the Cu2–Cu2 pairs at 3.01 Å and in half of the Cu1–Cu2 pairs at 3.10 Å.", "No state is clearly lower than this one, of those found from 37 collinear starts. The list's distances and energies, per Cu, are from rougher runs with fewer k-points, on the structure relaxed from parallel spins. With the two compared states relaxed and with the full k-points, this state lies 13.5 meV per Cu below parallel spins. The gap depends on the order: in r²SCAN+U and on the same k-points, another state, with opposed spins and no net moment, has a gap that is 0.09 eV wider. The list leaves out further states, from −12.6 up.", "In its magnetic order, a distortion shifts atoms by up to 0.01 Å, which is averaged out in the structure that is given.", "The electrons with a U may settle in several states, and this is the lowest that a search found in this cell."]}}